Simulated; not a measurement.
{"material": "ZrS₃ on GeI₂", "family": "stacked monolayers of unlike semiconductors", "design": {"first": "GeI2", "second": "ZrS3"}, "what": "The band offsets of one monolayer on another. The barrier for an electron is the second sheet's conduction edge less the first's, and for a hole the first's valence edge less the second's. Where a sheet's two faces are of different elements, the one named last faces the other sheet. A polar sheet's free structure may be given either way up. No sheet's stability was tested. Structures are Cartesian, in Å.", "method": "Each free sheet is relaxed in r²SCAN+rVV10 within its structure type, after a rough relaxation in PBEsol. Its band edges against the vacuum are HSE06's, with r²SCAN's shift by spin–orbit coupling. A slightly strained common cell, relaxed in r²SCAN+rVV10, adds the dipole that joining makes. It stands for a twisted or incommensurate stack, on which the spacing and binding depend. The sheets' mixing of states and screening of each other are left out, as are excitons, and an alloy is one ordered cell. All is in VASP, without spin polarisation.", "check_against_measurements": {"summary": "No barrier for electrons was scored against a measurement in this family. Five between dichalcogenides of Mo, W or Pt were missed by 0.07 eV on average (Baranowski 2017, Li 2021, Catanzaro 2023, Zhao 2024, Zhang 2025). The one that was found for another sheet, from MoS₂ into BN, is converted from two measurements for holes that disagree (Xing 2020, Huberich 2026), and the calculation is 1.3 eV under their mean. The barrier for holes failed its check, mostly through doubtful measurements that it missed by up to 2.8 eV, as from WSe₂ into SnS₂ (Zribi 2019). It was 0.4 to 0.5 eV too small into BN from three dichalcogenides (Ulstrup 2019, Sushko 2020, Magorrian 2022), and 0.4 too large from MoSe₂ into PbI₂ (Xiao 2020). From WS₂ into GaS it is 0.97 eV, against 0.58 for stoichiometric GaS and 0.92 for a sulphur-poor film (Lu 2021). The least change below is a guess from those misses. No binding energy was checked.", "properties": {"barrier for electrons": {"bar": "unchecked", "least_change_taken_as_resolved": "0.6 eV"}}, "failed": {"barrier for holes": "an error in a change of 1.12 eV, against a bar of 0.35 and 1.07 for predicting no change, mostly through three doubtful measurements among nine"}}, "caution": "Some of these results are doubtful; see the notes after them.", "first": {"name": "GeI2", "formula": "GeI2", "structure_type": "octahedra, like CdI₂", "edges_against_the_facing_vacuum_eV": {"r2SCAN": {"valence": -6.037, "conduction": -3.591}, "HSE06": {"valence": -6.323, "conduction": -3.517}, "HSE06_with_spin_orbit_shift": {"valence": -6.225, "conduction": -3.56}}, "edges_in_this_cell's_zone": ["0.31 Å⁻¹ from Γ", "Γ"], "gap_eV": 2.665, "least_direct_gap_eV": 3.06, "vacuum_rise_from_far_to_facing_side_eV": -0.0, "before_relaxing": {"symbols": ["I", "Ge", "I"], "cell": [[3.7037, 0.0, 0.0], [-1.85185, 3.207498, 0.0], [0.0, 0.0, 16.922763]], "positions": [[-0.0, 2.138332, 7.0], [0.0, 0.0, 8.461381], [1.85185, 1.069166, 9.922763]]}, "relaxed": {"symbols": ["I", "Ge", "I"], "cell": [[4.22701, 0.0, 0.0], [-2.113505, 3.660698, 0.0], [0.0, 0.0, 17.496438]], "positions": [[-0.0, 2.440465, 7.0], [-0.0, 0.0, 8.748219], [2.113505, 1.220233, 10.496438]]}}, "second": {"name": "ZrS3", "formula": "ZrS3", "structure_type": "chains of trigonal prisms, like ZrSe₃", "edges_against_the_facing_vacuum_eV": {"r2SCAN": {"valence": -6.283, "conduction": -4.78}, "HSE06": {"valence": -6.617, "conduction": -4.6}, "HSE06_with_spin_orbit_shift": {"valence": -6.613, "conduction": -4.6}}, "edges_in_this_cell's_zone": ["0.24 Å⁻¹ from Γ", "Γ"], "gap_eV": 2.013, "least_direct_gap_eV": 2.033, "vacuum_rise_from_far_to_facing_side_eV": -0.0, "before_relaxing": {"symbols": ["Zr", "Zr", "S", "S", "S", "S", "S", "S"], "cell": [[3.676942, 0.0, 0.0], [0.0, 5.219255, 0.0], [0.0, 0.0, 19.914611]], "positions": [[2.757707, 0.743109, 11.330891], [0.919236, 3.323566, 8.58372], [0.919236, 4.903999, 12.865038], [0.919236, 0.728393, 9.471279], [2.757707, 3.338282, 10.443332], [0.919236, 1.761316, 12.914611], [2.757707, 2.305359, 7.0], [2.757707, 4.381931, 7.049573]]}, "relaxed": {"symbols": ["Zr", "Zr", "S", "S", "S", "S", "S", "S"], "cell": [[3.635424, 0.0, 0.0], [0.0, 5.155382, 0.0], [0.0, 0.0, 19.916545]], "positions": [[2.726569, 0.718008, 11.340712], [0.908857, 3.298899, 8.575833], [0.908857, 4.837023, 12.907882], [0.908857, 0.720564, 9.472277], [2.726569, 3.296344, 10.444268], [0.908857, 1.74495, 12.916545], [2.726569, 2.271957, 7.0], [2.726569, 4.335267, 7.008663]]}}, "alignment": "type II, with electrons in ZrS₃ and holes in GeI₂, 1.64 eV apart", "barriers_from_first_into_second_eV": {"electron": -1.023, "hole": 0.372}, "stack": {"principal_strains": [[0.0145, -0.0182], [0.0193, -0.0139]], "spacing_A": 3.536, "rigid_binding_meV_per_A2": 12.95, "rise_of_second_sheet_by_the_dipole_eV": 0.017, "before_relaxing": {"symbols": ["I", "Ge", "I", "I", "Ge", "I", "I", "Ge", "I", "I", "Ge", "I", "I", "Ge", "I", "I", "Ge", "I", "I", "Ge", "I", "I", "Ge", "I", "I", "Ge", "I", "I", "Ge", "I", "I", "Ge", "I", "Zr", "Zr", "S", "S", "S", "S", "S", "S", "Zr", "Zr", "S", "S", "S", "S", "S", "S", "Zr", "Zr", "S", "S", "S", "S", "S", "S", "Zr", "Zr", "S", "S", "S", "S", "S", "S", "Zr", "Zr", "S", "S", "S", "S", "S", "S", "Zr", "Zr", "S", "S", "S", "S", "S", "S", "Zr", "Zr", "S", "S", "S", "S", "S", "S", "Zr", "Zr", "S", "S", "S", "S", "S", "S", "Zr", "Zr", "S", "S", "S", "S", "S", "S"], "cell": [[11.045815, 0.0, 0.0], [0.404398, 15.348511, 0.0], [0.0, 0.0, 26.949983]], "positions": [[7.633475, 10.232341, 7.0], [8.364191, 12.557872, 8.748219], [6.008885, 12.092766, 10.496438], [8.52735, 6.046383, 7.0], [9.258066, 8.371915, 8.748219], [6.902759, 7.906808, 10.496438], [9.421225, 1.860426, 7.0], [10.15194, 4.185957, 8.748219], [7.796634, 3.720851, 10.496438], [3.653579, 11.62766, 7.0], [4.384294, 13.953192, 8.748219], [2.028988, 13.488085, 10.496438], [4.547453, 7.441703, 7.0], [5.278169, 9.767234, 8.748219], [2.922863, 9.302127, 10.496438], [5.441328, 3.255745, 7.0], [6.172044, 5.581277, 8.748219], [3.816738, 5.11617, 10.496438], [6.739601, 14.418298, 7.0], [7.065919, 1.395319, 8.748219], [4.710612, 0.930212, 10.496438], [0.567557, 8.837022, 7.0], [1.298272, 11.162553, 8.748219], [9.988781, 10.697447, 10.496438], [1.461432, 4.651064, 7.0], [2.192147, 6.976596, 8.748219], [10.882656, 6.511489, 10.496438], [2.355306, 0.465107, 7.0], [3.086022, 2.790638, 8.748219], [0.730716, 2.325532, 10.496438], [10.719497, 13.022979, 7.0], [0.0, 0.0, 8.748219], [9.094907, 14.883404, 10.496438], [3.090229, 0.882547, 15.609271], [1.316743, 3.443808, 18.37415], [1.356961, 4.970233, 14.042101], [1.249326, 0.885083, 17.477706], [3.157645, 3.441272, 16.505715], [1.276111, 1.901678, 14.033438], [3.13086, 2.424677, 19.949983], [3.18481, 4.472293, 19.94132], [3.225028, 5.998717, 15.609271], [1.451542, 8.559978, 18.37415], [1.49176, 10.086403, 14.042101], [1.384126, 6.001254, 17.477706], [3.292444, 8.557442, 16.505715], [1.410911, 7.017848, 14.033438], [3.26566, 7.540847, 19.949983], [3.31961, 9.588463, 19.94132], [3.359827, 11.114887, 15.609271], [1.586341, 13.676148, 18.37415], [1.626559, 15.202573, 14.042101], [1.518925, 11.117424, 17.477706], [3.427244, 13.673613, 16.505715], [1.54571, 12.134018, 14.033438], [3.400459, 12.657017, 19.949983], [3.454409, 14.704634, 19.94132], [6.772167, 0.882547, 15.609271], [4.998681, 3.443808, 18.37415], [5.038899, 4.970233, 14.042101], [4.931265, 0.885083, 17.477706], [6.839584, 3.441272, 16.505715], [4.95805, 1.901678, 14.033438], [6.812799, 2.424677, 19.949983], [6.866749, 4.472293, 19.94132], [6.906966, 5.998717, 15.609271], [5.13348, 8.559978, 18.37415], [5.173698, 10.086403, 14.042101], [5.066064, 6.001254, 17.477706], [6.974383, 8.557442, 16.505715], [5.092849, 7.017848, 14.033438], [6.947598, 7.540847, 19.949983], [7.001548, 9.588463, 19.94132], [7.041766, 11.114887, 15.609271], [5.26828, 13.676148, 18.37415], [5.308498, 15.202573, 14.042101], [5.200863, 11.117424, 17.477706], [7.109182, 13.673613, 16.505715], [5.227648, 12.134018, 14.033438], [7.082397, 12.657017, 19.949983], [7.136347, 14.704634, 19.94132], [10.454106, 0.882547, 15.609271], [8.68062, 3.443808, 18.37415], [8.720837, 4.970233, 14.042101], [8.613203, 0.885083, 17.477706], [10.521522, 3.441272, 16.505715], [8.639988, 1.901678, 14.033438], [10.494737, 2.424677, 19.949983], [10.548687, 4.472293, 19.94132], [10.588905, 5.998717, 15.609271], [8.815419, 8.559978, 18.37415], [8.855637, 10.086403, 14.042101], [8.748002, 6.001254, 17.477706], [10.656321, 8.557442, 16.505715], [8.774787, 7.017848, 14.033438], [10.629536, 7.540847, 19.949983], [10.683486, 9.588463, 19.94132], [10.723704, 11.114887, 15.609271], [8.950218, 13.676148, 18.37415], [8.990436, 15.202573, 14.042101], [8.882802, 11.117424, 17.477706], [10.79112, 13.673613, 16.505715], [8.909587, 12.134018, 14.033438], [10.764336, 12.657017, 19.949983], [10.818286, 14.704634, 19.94132]]}, "relaxed": {"symbols": ["I", "Ge", "I", "I", "Ge", "I", "I", "Ge", "I", "I", "Ge", "I", "I", "Ge", "I", "I", "Ge", "I", "I", "Ge", "I", "I", "Ge", "I", "I", "Ge", "I", "I", "Ge", "I", "I", "Ge", "I", "Zr", "Zr", "S", "S", "S", "S", "S", "S", "Zr", "Zr", "S", "S", "S", "S", "S", "S", "Zr", "Zr", "S", "S", "S", "S", "S", "S", "Zr", "Zr", "S", "S", "S", "S", "S", "S", "Zr", "Zr", "S", "S", "S", "S", "S", "S", "Zr", "Zr", "S", "S", "S", "S", "S", "S", "Zr", "Zr", "S", "S", "S", "S", "S", "S", "Zr", "Zr", "S", "S", "S", "S", "S", "S", "Zr", "Zr", "S", "S", "S", "S", "S", "S"], "cell": [[11.045815, 0.0, 0.0], [0.404398, 15.348511, 0.0], [0.0, 0.0, 26.943017]], "positions": [[7.664199, 10.221468, 7.007263], [8.373304, 12.558684, 8.752727], [6.001988, 12.09917, 10.499646], [8.550589, 6.042001, 7.006128], [9.258722, 8.360319, 8.765408], [6.881942, 7.917683, 10.531123], [9.447543, 1.854412, 7.001363], [10.162461, 4.197568, 8.758834], [7.75514, 3.724843, 10.518338], [3.683565, 11.615284, 7.000074], [4.378013, 13.949712, 8.749827], [2.011643, 13.497959, 10.502107], [4.568441, 7.433135, 7.009628], [5.274949, 9.776221, 8.761773], [2.906403, 9.306195, 10.527949], [5.465204, 3.251584, 7.004478], [6.178246, 5.572409, 8.766583], [3.773652, 5.127037, 10.515395], [6.771381, 14.409632, 7.00325], [7.074474, 1.407073, 8.748383], [4.672313, 0.935809, 10.476971], [0.592896, 8.831502, 7.002937], [1.292281, 11.155337, 8.757831], [9.981799, 10.706302, 10.511278], [1.481682, 4.648877, 7.004724], [2.193645, 6.988085, 8.761069], [10.847272, 6.512154, 10.52727], [2.384922, 0.457191, 7.0], [3.07825, 2.789574, 8.756728], [0.688956, 2.338484, 10.4958], [10.753122, 13.012986, 7.000575], [0.002687, -0.000873, 8.752014], [9.072508, 14.889763, 10.487424], [3.093717, 0.874729, 15.61049], [1.316389, 3.440885, 18.377227], [1.390386, 4.965433, 14.023957], [1.247914, 0.879714, 17.468581], [3.159412, 3.439058, 16.519166], [1.263224, 1.923802, 14.085774], [3.155055, 2.415355, 19.942059], [3.15485, 4.477241, 19.932154], [3.228256, 5.993368, 15.595394], [1.451063, 8.559868, 18.373436], [1.504703, 10.07948, 14.043518], [1.384955, 5.998494, 17.456357], [3.290414, 8.552874, 16.512478], [1.391996, 7.026965, 14.029896], [3.290474, 7.534989, 19.937094], [3.291779, 9.597454, 19.928387], [3.356513, 11.106053, 15.604518], [1.583415, 13.675883, 18.379669], [1.648275, 15.210819, 14.030532], [1.51675, 11.116812, 17.461094], [3.423572, 13.671071, 16.518732], [1.518199, 12.14132, 14.046778], [3.423903, 12.64798, 19.941752], [3.42434, 14.710338, 19.934144], [6.773304, 0.889269, 15.611415], [4.998662, 3.442258, 18.377796], [5.087905, 4.95703, 14.056427], [4.929713, 0.882744, 17.469018], [6.843248, 3.444105, 16.517508], [4.93143, 1.912998, 14.055149], [6.836204, 2.41599, 19.943017], [6.836403, 4.477754, 19.932516], [6.91258, 6.003805, 15.597166], [5.132856, 8.559517, 18.37507], [5.202617, 10.093214, 14.019282], [5.066123, 6.001071, 17.457633], [6.970815, 8.556529, 16.512341], [5.057059, 7.018296, 14.019948], [6.973448, 7.535038, 19.937342], [6.974519, 9.597483, 19.928364], [7.040508, 11.116251, 15.602057], [5.265463, 13.67574, 18.378587], [5.342954, 15.198766, 14.05187], [5.199837, 11.114141, 17.462565], [7.107229, 13.675, 16.519237], [5.189179, 12.154852, 14.077848], [7.105751, 12.648333, 19.94152], [7.105997, 14.710516, 19.933571], [10.45684, 0.88531, 15.612017], [8.680221, 3.442506, 18.378969], [8.763185, 4.962282, 14.047936], [8.611344, 0.888822, 17.468406], [10.522188, 3.442541, 16.518144], [8.622373, 1.894336, 14.014769], [10.519248, 2.415393, 19.94225], [10.519252, 4.477376, 19.932319], [10.594746, 6.000796, 15.594514], [8.814786, 8.559589, 18.373429], [8.874743, 10.076445, 14.055802], [8.749448, 6.000657, 17.456958], [10.653763, 8.556029, 16.512949], [8.751279, 7.023529, 14.021885], [10.654904, 7.535064, 19.936259], [10.655984, 9.597553, 19.927817], [10.719197, 11.117016, 15.600436], [8.947438, 13.67731, 18.378022], [9.016645, 15.18242, 14.101939], [8.882087, 11.11969, 17.461718], [10.79026, 13.674095, 16.518139], [8.880812, 12.138721, 14.016359], [10.78717, 12.648281, 19.941686], [10.787229, 14.710721, 19.933885]]}}, "notes_on_the_results": {"warnings": ["One barrier is too near zero for this method to settle the type of alignment."]}, "run_times": ["r²SCAN+rVV10 relaxation of a free sheet in VASP, on 8×8 k-points (3 atoms): 462 s on 16 vCPUs (AMD EPYC).", "r²SCAN and HSE06 bands of a free sheet in VASP, on 12×12 k-points (3 atoms): 121 s on 16 vCPUs (AMD EPYC).", "r²SCAN bands of a free sheet with spin–orbit coupling in VASP, on 24×24 k-points (3 atoms): 313 s on 16 vCPUs (AMD EPYC).", "r²SCAN+rVV10 relaxation of a free sheet in VASP, on 9×6 k-points (8 atoms): 1,529 s on 16 vCPUs (AMD EPYC).", "r²SCAN and HSE06 bands of a free sheet in VASP, on 14×10 k-points (8 atoms): 818 s on 60 vCPUs (Intel Xeon).", "r²SCAN bands of a free sheet with spin–orbit coupling in VASP, on 14×10 k-points (8 atoms): 204 s on 60 vCPUs (Intel Xeon).", "r²SCAN+rVV10 search for the stack's spacing in VASP, on 2×2 k-points (105 atoms): 906 s on 60 vCPUs (AMD EPYC).", "r²SCAN+rVV10 relaxation of the stack in VASP, on 2×2 k-points (105 atoms): 3,326 s on 60 vCPUs (Intel Xeon).", "r²SCAN+rVV10 energy and dipole of the stack in VASP, on 2×2 k-points (105 atoms): 1,938 s on 60 vCPUs (AMD EPYC).", "r²SCAN+rVV10 energy and dipole of the stack's lower sheet in VASP, on 2×2 k-points (33 atoms): 260 s on 60 vCPUs (Intel Xeon).", "r²SCAN+rVV10 energy and dipole of the stack's upper sheet in VASP, on 2×2 k-points (72 atoms): 822 s on 60 vCPUs (Intel Xeon)."]}